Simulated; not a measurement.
{"formula": "Na3MoO4(IO3)", "space_group": "P-1", "property": "orbital make-up of the electronic states", "method": {"name": "r²SCAN, with Löwdin's projections of the states", "program": "our DFT code", "known_error": "In our tests on 61 crystals, our DFT code and VASP agreed within 0.05 eV on a centre and 1 point on a share nine times in ten, but another choice of orbitals often changes a share by 10 to 60% of itself, and typically moves a centre by 0.1 eV, or by 0.3 for an early metal's d and 0.7 for a metal's p."}, "notes": ["Our DFT code projects the states on free atoms' orbitals, made orthogonal by Löwdin's method, and our own script averages over energy, so counts and shares are approximate.", "A shell's centre is the mean energy of the middle 80% of its filled states, over all its element's atoms, and its marks are the means around their 10% and 90% points. Its count includes its share of the bonds, so a formally empty shell has one too.", "What a shell has below the lowest energy that is counted, as in the 2s bands of N, O and F, is left out, so its count can be short.", "Energies are from the valence-band top, and states are counted down to −12 eV. A shell may have gaps between its marks, so its centre is a mean and needn't be a level. Weight in a distant band can pull a mark far out, and the centre too.", "The shares of the highest filled and the lowest empty state are means over any states that are degenerate with them. Those within 0.3 eV can differ, since a flatter band nearby can outweigh that state.", "The rest of the states lies in shells that aren't named, such as most elements' outer s, or in no orbital, as between the atoms. Most metals' empty p shells aren't projected on, so their neighbours' counts and shares take in part of that weight.", "These states are calculated without spin–orbit coupling, which would split I 5p.", "The remaining notes are on the crystal's structure and ground state.", "In a wide-gap oxide of Ti, V, Nb, Ta, Mo or W, the gap in r²SCAN is typically 0 to 15% below the measured edge of absorption, by our tests."], "values": {"filled_shells": {"Mo 4d": {"electrons_per_atom": 3.4, "centre_eV": -3.57, "lower_mark_eV": -4.1, "upper_mark_eV": -3.2}, "I 5p": {"electrons_per_atom": 2.3, "centre_eV": -4.8, "lower_mark_eV": -6.4, "upper_mark_eV": -2.2}, "O 2p": {"electrons_per_atom": 4.9, "centre_eV": -1.88, "lower_mark_eV": -4.4, "upper_mark_eV": -0.6}}, "shares_within_0.3_eV_of_the_valence_band_top_percent": {"O 2p": 89, "I 5p": 4, "the rest": 7}, "shares_within_0.3_eV_of_the_conduction_band_bottom_percent": {"Mo 4d": 47, "O 2p": 35, "I 5p": 9, "the rest": 9}, "shares_of_the_highest_filled_state_percent": {"O 2p": 87, "I 5p": 5, "the rest": 8}, "shares_of_the_lowest_empty_state_percent": {"Mo 4d": 42, "O 2p": 32, "I 5p": 15, "the rest": 11}}, "structure": {"cell": {"a": 5.934, "b": 7.406, "c": 8.81, "alpha": 81.57, "beta": 73.12, "gamma": 87.45}, "sites": [["Na", "1a", 0, 0, 0], ["Na", "1c", 0, 0.5, 0], ["Na", "2i", 0.1426, 0.2287, 0.6608], ["Na", "2i", 0.3199, 0.0802, 0.2378], ["Mo", "2i", 0.2569, 0.7431, 0.6173], ["I", "2i", 0.4585, 0.6605, 0.1454], ["O", "2i", 0.0817, 0.903, 0.7319], ["O", "2i", 0.1867, 0.7519, 0.4344], ["O", "2i", 0.2064, 0.7635, 0.0889], ["O", "2i", 0.2021, 0.5204, 0.7281], ["O", "2i", 0.339, 0.3584, 0.0531], ["O", "2i", 0.3949, 0.1393, 0.8316], ["O", "2i", 0.4415, 0.2107, 0.4213]], "relaxed_in": "r²SCAN", "starting_structure": "a calculated one from the Open Quantum Materials Database"}, "ground_state": {"method": "r²SCAN", "program": "our DFT code", "energy_above_hull_meV_per_atom": 4, "magnetic_order": "none"}, "run_times": {"this_property": ["Our DFT code, r²SCAN single point with density of states (24 atoms, 60 k-points, 560-point k-mesh for the density of states): 53 s on 16 vCPUs (AMD EPYC)."]}}